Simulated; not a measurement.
{"formula": "TcAlGe", "space_group": "I4mm", "property": "band gap", "method": {"name": "HSE06, without phonons or spin–orbit coupling, but for the values that name the coupling", "program": "dft", "known_error": "In our tests on 27 semiconductors to which it gave under 1 eV, HSE06 missed the measured gap by 0.2 eV on average."}, "notes": ["HSE06's band edges were sought on its k-mesh, at points where the ground state's bands lie at or near their edges, and where its own levels pointed to a narrower gap. So a place that symmetry doesn't fix is usually taken from those bands, and is only rough.", "Coordinates of k are in the reciprocal axes of the conventional cell."], "structure": {"cell": {"a": 3.22, "c": 8.164}, "sites": [["Tc", "2a", 0, 0, 0], ["Al", "2a", 0, 0, 0.3323], ["Ge", "2a", 0, 0, 0.657]], "relaxed_in": "r²SCAN", "starting_structure": "a calculated one, made by putting other elements into a structure from the Materials Project or the Crystallography Open Database and relaxing it with the learned potential PET-OMat"}, "values": {"band_gap_eV": 0.99, "gap_type": "indirect", "valence_top_at": "zone-boundary point k = (0, 0, 1)", "conduction_bottom_at": "near k = (0.21, 0, 1)", "least_direct_gap_eV": 1.64, "least_direct_gap_at": "near k = (0.21, 0, 1)", "band_gap_with_spin_orbit_eV": 0.96}, "ground_state": {"method": "r²SCAN", "program": "dft", "energy_above_hull_meV_per_atom": 0, "band_gap_eV": 0.47, "magnetic_order": "none"}, "notes_on_the_results": {"notes": ["The gap with spin–orbit coupling is HSE06's, less the 0.03 eV that the coupling takes from the gap in r²SCAN on this structure."]}, "run_times": {"this_property": ["HSE06 single point with band energies (3 atoms, 432 k-points, bands at 4 k-points): 9 s on 16 vCPUs (Intel Xeon).", "r²SCAN+SOC single point with band energies (3 atoms, 400 k-points, with a search for the band edges over many further k-points): 7 s on 4 vCPUs (AMD EPYC).", "Together these used 2.9 vCPU-minutes.", "Of these, the runs added for a study of the band edges with spin–orbit coupling (methods run: r²SCAN+SOC) used 28 vCPU-seconds.", "A calculation may also rest on runs that weren't added for it."]}}